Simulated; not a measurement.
{"formula": "AgAu4Bi", "space_group": "F-43m", "property": "electric field gradients and quadrupole couplings", "method": {"name": "r²SCAN", "program": "dft", "known_error": "These runs use's own PAW data, which differ from the ground state's."}, "notes": ["The gradients are for atoms at rest. Vzz is the tensor's principal value of largest size. A coupling is the size of eQVzz/h, for the isotope's tabulated quadrupole moment Q (Stone, IAEA, INDC(NDS)-0833, 2021).", "Spin–orbit coupling is left out, which can move the gradients at and beside Au and Bi. In our tests it moved some heavy elements' by next to nothing, and Bi's in Bi₂Se₃ by over half."], "structure": {"cell": {"a": 7.859}, "sites": [["Ag", "4a", 0, 0, 0], ["Au", "16e", 0.6255, 0.6255, 0.6255], ["Bi", "4c", 0.25, 0.25, 0.25]], "relaxed_in": "r²SCAN", "starting_structure": "a calculated one from the Alexandria database"}, "values": {"sites": {"Ag": {"Vzz_1e21_V_per_m2": 0.0}, "Au": {"Vzz_1e21_V_per_m2": -23.8, "asymmetry": 0.0, "Vzz_axis": "along ⟨111⟩", "isotope": "197Au", "quadrupole_coupling_size_MHz": 314, "highest_NQR_line_MHz": 157}, "Bi": {"Vzz_1e21_V_per_m2": 0.0}}}, "ground_state": {"method": "r²SCAN", "program": "dft", "energy_above_hull_meV_per_atom": 109, "magnetic_order": "none"}, "notes_on_the_results": {"notes": ["Among the atoms of Au, Vzz lies along 4 different directions.", "By Löwdin's projections in the DFT code, Au's d orbitals hold 9.76 electrons, and dxy + dx²−y² − (dxz + dyz)/2 − dz² is +0.03, with z along the axis of Vzz. These counts move charge from anions to cations, so they compare only between sites with like neighbours, and to about 0.03 electron. A positive imbalance makes Vzz more positive, but uneven p orbitals, which aren't counted, often outweigh it.", "The gradient at Au is less sure than the known error says. Those of linear gold(I) were 11 to 38% too small, and those of square-planar gold(III) up to 1.9 mm/s off, most of all where the measured one is near zero."]}, "run_times": {"this_property": ["r²SCAN single point with electric field gradients (6 atoms, 15×15×15 k-mesh): 70 s on 4 vCPUs (Intel Xeon).", "r²SCAN single point with electric field gradients on a coarser k-mesh as a check (6 atoms, 12×12×12 k-mesh): 62 s on 4 vCPUs (Intel Xeon).", "r²SCAN single point (6 atoms, 9×9×9 k-mesh): 7 s on 4 vCPUs (AMD EPYC).", "Together these used 9.3 vCPU-minutes."]}}